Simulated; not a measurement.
{"title": "As in place of Si, by its depth in H-covered 3C-SiC(001)-2×1", "sort": "surface segregation", "process": "epitaxy on 3C-SiC from the vapour, or its doping, pretreatment or contamination", "equation": "As (deep) + Si (shallow) → As (shallow) + Si (deep)", "surface": "H-covered 3C-SiC(001)-2×1: rows of dimers, eight to a cell, on the face that ends in Si. Each dangling bond bears H.", "series": [{"series": "surface segregation, as the dopant changes (its sublattice: Si sites; crystal: 3C-SiC; face: (001)-2×1; cover: H)", "what_changes": "the dopant", "here": "As"}], "method": {"slab": "The slab has 14 atomic layers, and was built at the bulk's r²SCAN+rVV10 lattice constants. Its lowest two layers are held, as is the underside's ending of H. The top's reconstruction and cover were chosen, and weren't tested against others. The dopant was relaxed from the lattice's sites. No other form, such as an interstitial, was searched for. For this record DFT relaxed all but the 64 held atoms of the slab's 272 (Si₁₁₁AsC₁₁₂H₄₈), in a periodic cell of 12.31 by 12.31 Å at 90° (1.52 nm²) that is 30 Å high.", "dft": "Plane-wave PAW DFT in our DFT code, with a cutoff of 510 eV (around which the plane waves fade out), a 2×2 mesh of k-points shifted from Γ by 0.5 and 0.5 of a step, Gaussian smearing of 0.02 eV and a dipole correction. Each gas is one molecule in a box, at the same cutoff. Structures were converged on r²SCAN+rVV10's own forces, to 0.03 eV/Å unless a doubt says otherwise, by our optimiser, in which a learned potential only chooses the next point. Each energy is then a single point with a search for lower electronic states, magnetic ones included. The values in HSE06-D3(BJ), rev-vdW-DF2, RPBE and ωB97M-V are such single points on r²SCAN+rVV10's structures, and not those methods' own minima or saddles. RPBE has no dispersion term, so can put a state that dispersion binds, as it does a large adsorbed molecule, far too high.", "search": "Each slab was relaxed by DFT from the built lattice, with no search for rebuilt forms, so a lower form may exist."}, "known_errors": ["This sort of step missed our check against measurements. Against 6 measured segregation enthalpies on Si(001) and Ge(001), r²SCAN+rVV10 was off by 0.29 eV on average (53% of their mean size), and too low in 4. On the same structures the error was 0.30 eV (53%) in HSE06-D3(BJ), 0.26 eV (47%) in rev-vdW-DF2, 0.28 eV (51%) in RPBE. Of 9 differences over 0.3 eV between those cases, r²SCAN+rVV10 had the right sign in 8, and was off by 0.39 eV (72%) on average. The references are all one laboratory's, from growth that may not have reached equilibrium, and no compound was checked.", "On our structures, mostly of non-metals, VASP's single points repeated 133 of r²SCAN+rVV10's barriers to 0.008 eV on average (1% of their mean size), and 159 reaction energies to 0.012 eV (1%). A finer k-mesh moved such values by under 0.01 eV on average (under 1%), and by 0.17 eV at most.", "Segregation energies can depend more on the k-mesh than that average, where the dopant gives a carrier. A dopant can also give its carrier to the surface's own states, and its energy then needn't have levelled off by the deep reference's layer.", "Energies are electronic ones, extrapolated to no smearing, with no zero-point, thermal or entropy terms and no spin–orbit coupling. They hold for this slab and coverage, and the slab's size wasn't varied for this case."], "values": [{"quantity": "segregation energy to the top atomic layer", "definition": "The neutral slab's energy with the As atom there, less that with it in the ninth atomic layer, so it's negative where the shallower site is favoured. There is one As atom to 152 Å² of the face, so neither state is the dilute bulk's. In a covered site the As atom starts bonded to that site's H.", "eV": {"r²SCAN+rVV10": -0.82, "HSE06-D3(BJ)": -0.83, "rev-vdW-DF2": -0.73, "RPBE": -0.65}, "agreement": "The slab's 3 methods with dispersion agree on the sign, and span 0.10 eV, or 12% of r²SCAN+rVV10's value. RPBE, without dispersion, has the same sign as r²SCAN+rVV10."}, {"quantity": "segregation energy to the third atomic layer (between the dimer rows)", "definition": "As for the value before, at this site.", "eV": {"r²SCAN+rVV10": 0.0, "HSE06-D3(BJ)": -0.07, "rev-vdW-DF2": 0.03, "RPBE": 0.1}, "agreement": "The slab's 3 methods with dispersion lie on both sides of zero, and span 0.10 eV."}, {"quantity": "segregation energy to the third atomic layer (under a dimer row)", "definition": "As for the value before, at this site.", "eV": {"r²SCAN+rVV10": 0.11, "HSE06-D3(BJ)": 0.06, "rev-vdW-DF2": 0.14, "RPBE": 0.2}, "agreement": "The slab's 3 methods with dispersion agree on the sign, and span 0.08 eV, or 73% of r²SCAN+rVV10's value. RPBE, without dispersion, has the same sign as r²SCAN+rVV10."}, {"quantity": "segregation energy to the top atomic layer, with that site's H gone to the gas as ½ H₂", "definition": "The energy of the slab with a bare As atom in its top layer and of half a H₂ molecule, less that of the wholly covered slab with the As atom in the ninth atomic layer.", "eV": {"r²SCAN+rVV10": -2.61, "HSE06-D3(BJ)": -2.51, "rev-vdW-DF2": -2.56, "RPBE": -2.59}, "agreement": "The slab's 3 methods with dispersion agree on the sign, and span 0.10 eV, or 4% of r²SCAN+rVV10's value. RPBE, without dispersion, has the same sign as r²SCAN+rVV10."}], "notes": ["HSE06-D3(BJ)'s values are less sure, since the program warned of the state “As in the top atomic layer”, the state “As in the third atomic layer (between the dimer rows)”, the state “As in the third atomic layer (under a dimer row)” and the state “As in the ninth atomic layer” (gap may close)."], "states": {"about": "All of these are r²SCAN+rVV10's, unless a key names another method. An atom's number is its place in the cell, and a bonded neighbour is any atom within about 1.3 times the sum of the covalent radii, which at a saddle can be a mere contact. Bader's charges are left out where their basins were doubtful, and on a slab with covalent bonds between like atoms, where their signs can mislead. Löwdin's are on another scale, and are too positive by the electrons that their orbitals miss, as their mean shows. Atoms' moments are Hirshfeld's. A slab's gap and edges are those of the whole thin slab at its k-points, surface states and underside included, so they aren't the material's own. Those points omit Γ, so they can overstate even the slab's gap, and serve only to compare states. Where a molecule has no bound empty level, its LUMO is a state of its box. The dipole is the whole cell's, and is positive where its positive end is on top.", "each": [{"state": "As in the top atomic layer", "formula": "Si₁₁₁AsC₁₁₂H₄₈", "forms_relaxed_by_dft": 1, "bonded_neighbours_Å": {"As11": "H271 1.51, C23 1.93, C27 1.93, Si12 2.44, Si39 2.94, Si43 2.94"}, "loewdin_charges_e": {"As11": 0.68, "mean of all atoms": 0.04}, "moments_muB": {"cell": 0.87}, "gap_eV": {"r²SCAN+rVV10": 0.04, "HSE06-D3(BJ)": 0.14}, "band_edges_from_the_vacuum_eV": {"HSE06-D3(BJ)": {"highest_filled": -2.81, "lowest_empty": -2.67}}, "dipole_e_Å": -0.45, "positions_Å": "As11 6.54 6.16 20.79; Si12 8.98 6.16 20.74; C23 6.18 4.59 19.73; C27 6.18 7.72 19.73; Si39 7.71 4.61 18.58; Si43 7.71 7.70 18.58; H271 5.65 6.16 22.01"}, {"state": "As in the third atomic layer (between the dimer rows)", "formula": "Si₁₁₁AsC₁₁₂H₄₈", "forms_relaxed_by_dft": 1, "bonded_neighbours_Å": {"As38": "C23 1.92, C22 1.92, C58 1.93, C54 1.93"}, "loewdin_charges_e": {"As38": 1.18, "mean of all atoms": 0.04}, "moments_muB": {"cell": 0.82}, "gap_eV": {"r²SCAN+rVV10": 0.04, "HSE06-D3(BJ)": 0.14}, "band_edges_from_the_vacuum_eV": {"HSE06-D3(BJ)": {"highest_filled": -3.02, "lowest_empty": -2.88}}, "dipole_e_Å": -0.63, "positions_Å": "C22 3.02 4.62 19.78; C23 6.21 4.62 19.78; As38 4.62 4.62 18.71; C54 4.62 3.05 17.58; C58 4.62 6.19 17.58"}, {"state": "As in the third atomic layer (under a dimer row)", "formula": "Si₁₁₁AsC₁₁₂H₄₈", "forms_relaxed_by_dft": 1, "bonded_neighbours_Å": {"As39": "C55 1.91, C59 1.91, C24 1.95, C23 1.95, Si7 2.95, Si8 2.95, Si11 2.95, Si12 2.95"}, "loewdin_charges_e": {"As39": 1.15, "mean of all atoms": 0.04}, "moments_muB": {"cell": 0.84}, "gap_eV": {"r²SCAN+rVV10": 0.04, "HSE06-D3(BJ)": 0.14}, "band_edges_from_the_vacuum_eV": {"HSE06-D3(BJ)": {"highest_filled": -3.02, "lowest_empty": -2.88}}, "dipole_e_Å": -0.63, "positions_Å": "Si7 6.50 3.05 20.81; Si8 8.89 3.06 20.81; Si11 6.50 6.18 20.81; Si12 8.89 6.18 20.81; C23 6.15 4.62 19.78; C24 9.24 4.62 19.78; As39 7.69 4.62 18.60; C55 7.69 3.04 17.52; C59 7.69 6.19 17.52"}, {"state": "As in the ninth atomic layer", "formula": "Si₁₁₁AsC₁₁₂H₄₈", "forms_relaxed_by_dft": 1, "bonded_neighbours_Å": {"As139": "C122 1.92, C123 1.92, C155 1.93, C151 1.93"}, "loewdin_charges_e": {"As139": 1.16, "mean of all atoms": 0.04}, "moments_muB": {"cell": 0.99}, "gap_eV": {"r²SCAN+rVV10": 0.06, "HSE06-D3(BJ)": 0.15}, "band_edges_from_the_vacuum_eV": {"HSE06-D3(BJ)": {"highest_filled": -3.32, "lowest_empty": -3.17}}, "dipole_e_Å": -1.01, "positions_Å": "C122 4.58 6.15 13.25; C123 7.73 6.15 13.26; As139 6.16 6.16 12.15; C151 6.16 4.58 11.03; C155 6.16 7.73 11.03"}, {"state": "As in the top atomic layer, without that site's H", "formula": "Si₁₁₁AsC₁₁₂H₄₇", "forms_relaxed_by_dft": 1, "bonded_neighbours_Å": {"As11": "C27 2.02, C23 2.02, Si12 2.47"}, "loewdin_charges_e": {"As11": 0.28, "mean of all atoms": 0.04}, "gap_eV": {"r²SCAN+rVV10": 2.39, "HSE06-D3(BJ)": 2.92}, "band_edges_from_the_vacuum_eV": {"r²SCAN+rVV10": {"highest_filled": -5.68, "lowest_empty": -3.28}, "HSE06-D3(BJ)": {"highest_filled": -5.99, "lowest_empty": -3.07}}, "dipole_e_Å": -0.9, "positions_Å": "As11 6.40 6.16 21.01; Si12 8.86 6.16 20.77; C23 6.19 4.60 19.74; C27 6.19 7.71 19.74"}, {"state": "H₂ in the gas", "formula": "H₂", "bonded_neighbours_Å": {"H1": "H2 0.74"}, "loewdin_charges_e": {"H1": 0.04, "mean of all atoms": 0.04}, "homo_lumo_gap_eV": {"r²SCAN+rVV10": 10.91, "HSE06-D3(BJ)": 11.48}}]}, "run_times": ["r²SCAN+rVV10 relaxation in our DFT code, with the learned potential PET-MAD choosing the steps, 5 runs (271 to 272 atoms): 278 to 1,239 s each on 16 vCPUs (AMD EPYC 9755).", "r²SCAN+rVV10 single point in our DFT code, with a search for lower electronic states, 5 runs (271 to 272 atoms): 508 to 1,057 s each on 16 vCPUs (AMD EPYC 9755, Intel Xeon 6975P-C).", "r²SCAN+rVV10 relaxation of a molecule in our DFT code, with the learned potential PET-MAD choosing the steps (2 atoms): 15 s on 8 vCPUs (AMD EPYC).", "r²SCAN+rVV10 single point of a molecule in our DFT code, with a search for lower electronic states (2 atoms): 18 s on 8 vCPUs (AMD EPYC).", "rev-vdW-DF2 single point in our DFT code, with a search for lower electronic states, 5 runs (271 to 272 atoms): 345 to 884 s each on 16 vCPUs (AMD EPYC 9755).", "RPBE single point in our DFT code, with a search for lower electronic states, 5 runs (271 to 272 atoms): 312 to 683 s each on 16 vCPUs (AMD EPYC 9755).", "HSE06-D3(BJ) single point in our DFT code, with a search for lower electronic states, 3 runs (271 to 272 atoms): 34 to 36 s each on one H100.", "HSE06-D3(BJ) single point in our DFT code, with a search for lower electronic states, 2 runs (272 atoms): 1,357 to 1,586 s each on 32 vCPUs (AMD EPYC 9755).", "a run of our DFT code that needed more memory, 2 runs (271 atoms): 813 to 3,046 s each on 16 vCPUs (AMD EPYC 9755).", "ωB97M-V single point in our DFT code, with a search for lower electronic states (271 atoms): 164 s on one H100.", "rev-vdW-DF2 single point of a molecule in our DFT code, with a search for lower electronic states (2 atoms): 9 s on 8 vCPUs (AMD EPYC).", "RPBE single point of a molecule in our DFT code, with a search for lower electronic states (2 atoms): 6 s on 8 vCPUs (AMD EPYC).", "HSE06-D3(BJ) single point of a molecule in our DFT code, with a search for lower electronic states (2 atoms): 9 s on 8 vCPUs (AMD EPYC).", "ωB97M-V single point of a molecule in our DFT code, with a search for lower electronic states (2 atoms): 22 s on 8 vCPUs (AMD EPYC)."]}